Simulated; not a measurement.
{"formula": "Sc6AuGa3", "space_group": "P2_1/m", "property": "relaxed structure and formation energy", "method": {"name": "r²SCAN", "program": "our DFT code", "known_error": "On alloys and other crystals with few anions or none in our tests, it missed measured formation enthalpies by 0.05 eV per atom and volumes by 1.5% on average. Its competing phases and elements may have used any of our builds. Put on one zero, their energies agreed within 0.13 meV per atom in nine of ten, but about one magnetic run in fifty ended in another state."}, "notes": ["The values with spin–orbit coupling rest on a further run, with no atom moved and the spins started along c. All the others leave it out. In our tests on six compounds, our DFT code and VASP differed by 0.01 eV per atom on average in the coupling's effect on the formation energy.", "The hull is built from a list of measured and predicted phases of these elements, in the same method. Most of those were relaxed by a learned potential and then loosely by DFT, which in a few left the potential's cell as it was.", "In our tests the cohesive energies of 22 transition metals missed by 0.4 eV per atom on average, and a compound carries its elements' errors in proportion.", "The states at the Fermi level are averaged over about 0.1 eV.", "A label such as Sc1 counts that element's sites, in the structure's order.", "The formation energy is relative to hcp Sc (ferromagnetic in r²SCAN, unlike the real metal; the moments lower that metal by about 40 meV per Sc atom), fcc Au and α-Ga.", "Our list of phases has no other structure of this formula, so none was compared."], "caution": "Some of these results are doubtful; see the notes after them.", "values": {"formation_energy_eV_per_atom": -0.581, "energy_above_hull_meV_per_atom": 95, "cohesive_energy_eV_per_atom": 4.19, "band_gap_eV": 0.0, "states_at_fermi_level_per_eV_per_atom": 0.6, "unenhanced_sommerfeld_coefficient_mJ_per_K2_per_mol_of_atoms": 1.41, "density_g_per_cm3": 5.54, "volume_Å3_per_atom": 20.27, "magnetic_order": "antiferromagnetic", "kind_of_order_is_decided_in_this_method": false, "net_moment_μB_per_formula_unit": 0.0, "formation_energy_with_spin_orbit_eV_per_atom": -0.592, "band_gap_with_spin_orbit_eV": 0.0, "states_at_fermi_level_with_spin_orbit_per_eV_per_atom": 0.59, "dimensions_of_bonding": 3, "is_polar": false, "nearest_neighbours_Å": {"Sc–Au": 2.66, "Sc–Ga": 2.69, "Sc–Sc": 2.97}, "neighbours": {"Sc1": "7 Ga at 2.84 to 3.41 Å and 7 Sc at 3.23 to 3.66 Å", "Sc2": "4 Ga (1 at 2.80, 2 at 2.93 and 1 at 3.02 Å), 2 Au at 2.82 Å and 7 Sc at 3.26 to 3.37 Å", "Sc3": "8 Sc at 2.97 to 3.31 Å, 3 Ga (1 at 2.98 and 2 at 3.02 Å) and 2 Au at 3.28 Å", "Sc4": "1 Au at 2.66 Å, 4 Ga (1 at 2.69, 2 at 2.76 and 1 at 3.45 Å) and 6 Sc at 2.97 to 3.23 Å", "Sc5": "3 Au (1 at 2.85 and 2 at 3.05 Å), 4 Ga (1 at 3.10, 2 at 3.12 and 1 at 3.45 Å) and 7 Sc at 3.20 to 3.66 Å", "Sc6": "1 Au at 2.68 Å, 5 Ga at 2.81 to 2.96 Å and 7 Sc at 3.18 to 3.49 Å", "Au": "9 Sc at 2.66 to 3.28 Å and 1 Ga at 3.33 Å", "Ga1": "8 Sc at 2.69 to 3.12 Å and 2 Ga at 3.19 Å", "Ga2": "11 Sc at 2.76 to 3.45 Å", "Ga3": "8 Sc at 2.82 to 3.10 Å, 2 Ga at 3.19 Å and 1 Au at 3.33 Å"}, "lowest_mixture_of_other_formulas": [{"formula": "Sc3Ga2", "space_group": "I4/mcm", "share_of_atoms": 0.75, "formation_energy_eV_per_atom": -0.643, "structure_is_from": "the Materials Project"}, {"formula": "Sc2Au", "space_group": "Pnma", "share_of_atoms": 0.15, "formation_energy_eV_per_atom": -0.715, "structure_is_from": "the Materials Project"}, {"formula": "ScAu", "space_group": "Cmcm", "share_of_atoms": 0.1, "formation_energy_eV_per_atom": -0.86, "structure_is_by_analogy": true}], "energy_above_that_mixture_meV_per_atom": 95}, "structure": {"cell": {"a": 8.877, "b": 4.681, "c": 10.265, "beta": 108.12}, "sites": [["Sc", "2e", 0.0371, 0.25, 0.4051], ["Sc", "2e", 0.2397, 0.25, 0.0031], ["Sc", "2e", 0.3756, 0.25, 0.3373], ["Sc", "2e", 0.3857, 0.25, 0.6288], ["Sc", "2e", 0.6339, 0.25, 0.1642], ["Sc", "2e", 0.8616, 0.25, 0.8054], ["Au", "2e", 0.5968, 0.25, 0.8782], ["Ga", "2e", 0.1303, 0.25, 0.7163], ["Ga", "2e", 0.7122, 0.25, 0.5152], ["Ga", "2e", 0.9574, 0.25, 0.1081]], "relaxed_in": "r²SCAN", "before_relaxation": {"source": "a guess, made by putting other elements into a known structure and scaling its cell", "space_group": "P2_1/m", "cell": {"a": 8.345, "b": 4.825, "c": 10.666, "beta": 109.74}, "sites": [["Sc", "2e", 0.0385, 0.25, 0.4203], ["Sc", "2e", 0.261, 0.25, 0.0057], ["Sc", "2e", 0.3596, 0.25, 0.3365], ["Sc", "2e", 0.3999, 0.25, 0.6354], ["Sc", "2e", 0.6555, 0.25, 0.1919], ["Sc", "2e", 0.8282, 0.25, 0.8357], ["Au", "2e", 0.5391, 0.25, 0.9029], ["Ga", "2e", 0.1053, 0.25, 0.7197], ["Ga", "2e", 0.7292, 0.25, 0.5291], ["Ga", "2e", 0.9742, 0.25, 0.1278]]}}, "notes_on_the_results": {"notes": ["DFT reaches this structure both by itself and after a learned potential has taken the relaxation's first steps. No distortion of lower symmetry was looked for, except any that an order of spins or orbitals brings, so the crystal may be unstable against one.", "The crystal's relaxation moved far from the starting structure.", "The ScAu in the mixture lies 5 meV per atom below a measured form, which is in space group Pm-3m (COD 1510291).", "The magnetic order is undecided, since the lowest states are too close to rank with confidence. DFT often gives a metal weak moments that the real one lacks, so this one's may not be real."]}, "run_times": {"relaxation_and_ground_state": ["The learned potential PET-MAD, first guess at the structure, which DFT may not use (20 atoms): 12 s on 4 vCPUs (AMD EPYC).", "Our DFT code, r²SCAN single point, 2 runs (20 atoms, spin-polarised): 80 s (30 k-points) and 80 s (24 k-points) on 4 vCPUs (Intel Xeon).", "Our DFT code, r²SCAN single point, 32 runs: from 7 s (20 atoms, 96 k-points, light settings) to 5.2 min (40 atoms, 48 k-points, spin-polarised, light settings) on 16 vCPUs, summing to 54 min.", "Our DFT code, r²SCAN relaxation, 4 runs (20 atoms, spin-polarised): from 21 s (36 k-points, 2 steps) to 1.9 min (36 k-points, 12 steps) on 16 vCPUs (Intel Xeon), summing to 5.0 min.", "Our DFT code, r²SCAN single point, 2 runs (20 atoms, 96 k-points, spin-polarised, light settings): 3.9 to 4.4 min each on 16 vCPUs (Intel Xeon).", "Our DFT code, r²SCAN single point with band energies (40 atoms, 120 k-points, bands at 107 k-points, spin-polarised): 7.1 min on 16 vCPUs (Intel Xeon).", "Our DFT code, r²SCAN single point with density of states (40 atoms, 24 k-points, 192-point k-mesh for the density of states, spin-polarised): 2.4 min on 16 vCPUs (Intel Xeon).", "Our DFT code, r²SCAN+SOC single point with density of states (40 atoms, 24 k-points, 192-point k-mesh for the density of states): 8.0 min on 16 vCPUs (Intel Xeon).", "Together these used 23 vCPU-hours."]}}